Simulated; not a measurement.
{"formula": "CrRhAs", "space_group": "P-62m", "property": "magnetic moments under pressure", "method": {"name": "r²SCAN, from cells of slightly less and more volume with the shape and atoms relaxed, at 0 K", "program": "dft", "known_error": "In our tests of r²SCAN on three strongly magnetic metals, the net moment's fall with pressure was within 12% of the measured one in two of them, but three times too small in YFe₂, and in 29 crystals whose d ln m/d ln V was 1 or more, another meta-GGA found no magnetic order in half, and typically differed by a factor of two in the rest."}, "notes": ["r²SCAN can give V, Cr or Mn moments that are too large, or that the real metal lacks, and may then make it far too soft. In one test, on ten metals in which a third or more of the atoms were of those elements and had at least 1 μB, three bulk moduli were 24 to 43% below the measured ones, and the rest within 18%.", "The remaining notes are on the crystal's structure and ground state.", "r²SCAN can give a metal moments that are too large, or that the real one lacks, and can choose the wrong order.", "r²SCAN's large moments on Cr made several metals' volumes over 5% too large in our tests."], "caution": "The crystal's structure or ground state is in some doubt; see the notes after the results.", "values": {"log_moment_slope_with_log_volume": 0.53, "hydrostatic_bulk_modulus_GPa": 159}, "structure": {"cell": {"a": 6.438, "c": 3.747}, "sites": [["Cr", "3f", 0.4086, 0, 0], ["Rh", "3g", 0.7448, 0, 0.5], ["As", "1a", 0, 0, 0], ["As", "2d", "1/3", "2/3", 0.5]], "relaxed_in": "r²SCAN", "starting_structure": "a measured one from the Crystallography Open Database"}, "ground_state": {"method": "r²SCAN", "program": "dft", "energy_above_hull_meV_per_atom": 0, "magnetic_order": "antiferromagnetic"}, "notes_on_the_results": {"notes": ["With 2% less and more volume (steps of 0.02 in ln V), and the shape and atoms relaxed, in the same magnetic order, the pressure changes by +3.34 and −3.03 GPa, which is a bulk modulus of 159 GPa. Each 1% of volume changes a by 0.29% and c by 0.43%.", "The integral of the spin density's size, which is 1.36 μB per atom, changes by −1.08% when squeezed and by +1.05% when stretched, so d ln m/d ln V is 0.53.", "The remaining notes are on the crystal's structure and ground state.", "Learned potentials relaxed some other structures of this formula and put them higher, and DFT didn't calculate them, so one may still be lower.", "A non-collinear magnetic order, of which none was calculated, is likely to be lower.", "In its magnetic order, a distortion strains the crystal by up to 0.3% and shifts atoms by up to 0.04 Å, which is averaged out in the structure that is given."]}, "run_times": {"this_property": ["r²SCAN relaxation in a fixed cell, 7 runs (18 atoms, 336 k-points, spin-polarised): from 65 s (1 step) to 2.2 min (4 steps) on 16 vCPUs (AMD EPYC), summing to 12 min."]}}